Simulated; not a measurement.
{"material": "amorphous SiO₂/largely crystalline HfO₂ with an oxide layer of 50% Mg and 50% Sc, at 10.9×10¹⁴ cations/cm²", "family": "thinner and thicker dipole layers between amorphous silica and largely crystalline hafnia", "design": {"dopant": "Sc", "codopant": "Mg", "share": 50, "cations": 12}, "added_cations_1e14_per_cm2": {"Mg": 5.44, "Sc": 5.44}, "method": "Learned potentials made this structure. NEP89 quenched the two films, and PET-MAD relaxed them, and then, with every mass set to 25 u, melted the middle of the stack at 5000 K, held it at 3200 K for 4.5 ps, cooled it to 1400 K in 9 ps and then to 100 K, and relaxed it. r²SCAN at 500 eV (PAW, Γ point, dipole correction) then relaxed it for up to 12 steps, towards 0.12 eV/Å. Atoms tagged 0 stayed where the potentials put them, and those tagged 2 moved as one body. The undoped stacks' and crystalline oxides' values were calculated beforehand in the DFT code, with the same PAW files. A threshold shift is the vacuum step of a blank, which is the same stack with a layer of HfO₂, less this stack's. The blank's layer has as many cations as this one. What HSE06 adds to the blank is taken from a blank with eight. No cell was tested for whether bonds still join the silica to the hafnia.", "check_against_measurements": "At this dose the method failed its check. With La, Al and Y, mean shifts from the blank were 0.37 V off, where predicting no shift gives 0.29, though the three came out in the measured order. From the stack with no layer, which wasn't the check's zero, they were 0.20 V off. The measured values were interpolated or scaled from other doses, and the other elements and quantities are unchecked at this one. Measured with Mg alone, in other stacks: −0.2 V (Ritzenthaler et al., ICICDT 2015) and −0.5 V (Sato et al., VLSI Symposium 2008), both at unknown doses. Measured with Sc alone, in other stacks: −0.05 V for a whole film of its oxide, with fixed charge taken out (Adachi et al., ECS Transactions 11(4), 157, 2007).", "limits": "There is no silicon channel, gate metal or fixed charge, and the layer was put at the interface by hand. The potentials have no explicit long-range electrostatics. PET-MAD's energies favour large dipoles more than r²SCAN's do, so it probably exaggerates differences between layers. The slab's free faces can set its gap. The melt's height is fixed by an assumed volume for each oxide, which the added thickness mostly repeats.", "note": "This is one small glass. Its step scatters from glass to glass by 0.6 to 1.2 V, depending on the layer, so only the mean of many is a prediction. A state's shares are as the DFT code divides it among the atoms, and another division would give other shares.", "zero_of_the_shifts": "The blank only adds HfO₂ to HfO₂, which should shift nothing, yet its vacuum step lies 0.41 ± 0.05 V from that of the stack with no layer, for an unknown cause. So the zero of these shifts is unsure by about that much, and those from the blank were mostly more negative than the measured ones.", "threshold_shift_of_all_cells_V": {"mean": -0.558, "standard_error": 0.078, "cells": 127, "mean_from_the_stack_with_no_layer": -0.146}, "r2SCAN": {"vacuum_step_hafnia_less_silica_eV": -0.566, "slab_gap_eV": 4.381, "highest_filled_state_shares": {"O": 0.95, "Si": 0.0, "Hf": 0.04, "Mg": 0.0, "Sc": 0.0}, "lowest_empty_state_shares": {"O": 0.55, "Si": 0.05, "Hf": 0.21, "Mg": 0.08, "Sc": 0.11}, "threshold_shift_V": -1.161, "largest_force_left_eV_per_angstrom": 0.068, "dopants": {"Mg": {"effective_coordination_number": 4.1, "oxygen_bond_angstrom": 2.01, "share_of_its_oxygens_on_Si": 0.52, "share_of_its_oxygens_on_Hf": 0.38}, "Sc": {"effective_coordination_number": 4.84, "oxygen_bond_angstrom": 2.084, "share_of_its_oxygens_on_Si": 0.27, "share_of_its_oxygens_on_Hf": 0.68}}, "Si_O_Si_bridges": 42, "oxygens_on_one_Si": 12, "O_O_bonds": 0}, "structure_from_the_learned_potentials": {"cell_angstrom": [10.5, 10.5, 29.0], "elements": "O O O Si O Si Si Si Si O O O Si O O Si O O Si O Si O O Si O Si O Si O Si O O O O O Si O O Si O Si O O O O O O Si O O O O O O O Si O Si Si Si Si O Si O O O O O Si O O O O Hf O Hf Hf O O O O O O O O O Hf Hf O O O Hf O Hf O O O O Hf O Hf O O O Hf O Hf Hf O O O O Hf Hf Hf O Hf Hf O Hf O O O Hf Hf Hf O O O Hf O Hf O O O O O O O O Hf O O O O O Mg Mg O Mg O Sc O O Sc Sc O O Sc O Mg O Sc O Mg O Mg Sc O O O", "tags": "101001111001011111000011000010001111110101010010000100011110101101010100221221221222211121211122222122112111212212211112111122121221112121111222111111111111111111111111111", "positions_angstrom": [[3.036, 5.346, 10.026], [8.64, 5.703, 7.434], [2.272, 9.828, 8.979], [5.654, 4.928, 6.624], [6.681, 10.021, 8.733], [5.961, 0.952, 9.016], [1.015, 2.556, 14.105], [3.395, 5.38, 11.646], [1.709, 4.855, 9.179], [6.353, 4.644, 8.07], [8.553, 8.902, 7.315], [2.504, 2.976, 14.318], [1.719, 0.686, 8.415], [5.378, 1.697, 12.581], [9.854, 5.604, 12.006], [10.016, 0.824, 10.41], [4.499, 4.248, 12.019], [10.326, 0.09, 11.815], [2.967, 1.622, 5.845], [2.766, 3.223, 5.534], [8.082, 9.222, 8.813], [2.188, 3.916, 7.903], [7.98, 7.946, 9.805], [0.146, 10.097, 13.318], [8.873, 7.211, 5.286], [7.969, 4.474, 8.28], [9.904, 9.843, 5.274], [2.728, 4.519, 6.488], [0.298, 3.165, 12.752], [0.227, 0.651, 5.815], [0.451, 7.987, 6.656], [4.494, 1.259, 5.352], [9.099, 2.091, 10.842], [9.178, 10.249, 9.514], [8.211, 4.322, 9.856], [2.656, 8.315, 9.315], [0.907, 1.335, 9.702], [6.55, 6.676, 11.728], [8.563, 2.838, 5.892], [3.865, 9.794, 12.233], [8.208, 5.837, 5.863], [6.736, 2.079, 9.868], [2.876, 1.287, 7.44], [5.6, 9.039, 14.504], [8.455, 3.114, 7.506], [5.592, 3.574, 5.758], [5.651, 3.704, 14.334], [9.53, 8.482, 6.102], [0.432, 0.506, 7.431], [6.58, 5.996, 5.815], [1.726, 0.815, 5.153], [1.609, 7.847, 10.491], [4.114, 5.325, 6.749], [0.811, 6.047, 8.442], [7.326, 1.817, 5.477], [7.322, 8.007, 11.323], [4.712, 0.494, 9.933], [5.562, 3.236, 12.788], [4.752, 9.668, 10.886], [1.43, 6.865, 7.19], [7.772, 2.971, 10.685], [1.761, 5.754, 6.039], [0.532, 4.493, 11.851], [0.745, 4.14, 10.26], [8.563, 4.352, 5.207], [6.282, 9.274, 11.368], [5.712, 1.647, 7.591], [4.135, 8.422, 9.998], [5.797, 2.002, 6.02], [9.939, 6.417, 14.972], [2.737, 7.598, 7.82], [9.898, 2.016, 5.511], [8.216, 3.034, 22.033], [9.689, 10.032, 23.418], [1.771, 6.651, 18.301], [9.691, 3.033, 23.418], [1.852, 8.282, 22.315], [6.831, 8.252, 20.117], [0.485, 4.781, 23.786], [2.965, 6.532, 22.03], [4.51, 4.125, 16.874], [5.686, 6.534, 21.836], [8.544, 1.284, 23.846], [3.293, 4.783, 23.844], [8.214, 6.536, 22.034], [1.62, 4.824, 20.106], [5.457, 2.963, 19.812], [0.36, 10.086, 19.599], [0.484, 8.283, 23.789], [7.781, 8.445, 16.31], [5.685, 10.033, 21.837], [5.549, 9.99, 19.664], [4.306, 8.27, 20.091], [0.267, 6.483, 19.672], [0.438, 3.032, 21.83], [5.733, 1.282, 23.793], [2.967, 3.033, 22.03], [8.544, 8.285, 23.847], [4.439, 3.032, 23.42], [4.296, 6.607, 18.015], [7.102, 1.284, 22.322], [3.292, 1.284, 23.843], [7.215, 6.5, 14.229], [4.323, 4.628, 19.664], [7.104, 4.784, 22.32], [4.425, 1.294, 19.397], [5.498, 6.514, 19.732], [0.342, 3.059, 19.701], [0.436, 10.032, 21.831], [6.921, 6.469, 18.233], [0.436, 6.533, 21.831], [8.545, 4.785, 23.846], [8.206, 1.338, 18.523], [7.1, 8.284, 22.323], [1.854, 4.781, 22.315], [1.577, 1.276, 20.202], [3.002, 8.286, 18.588], [2.864, 4.861, 18.168], [6.823, 4.769, 20.176], [4.436, 10.032, 23.421], [9.695, 8.287, 19.381], [6.77, 2.902, 18.295], [1.592, 8.32, 20.207], [8.613, 7.828, 14.63], [1.853, 1.283, 22.314], [9.69, 6.533, 23.418], [7.072, 10.098, 18.274], [5.734, 4.782, 23.79], [1.878, 3.045, 18.276], [4.437, 6.531, 23.42], [5.688, 3.032, 21.836], [10.405, 4.93, 16.153], [8.607, 8.124, 12.362], [0.91, 8.688, 13.102], [3.292, 8.283, 23.842], [4.626, 9.438, 17.822], [0.484, 1.284, 23.786], [6.85, 1.243, 20.226], [9.602, 1.283, 19.968], [9.431, 9.854, 14.409], [8.098, 4.665, 18.478], [2.964, 10.033, 22.031], [8.213, 10.034, 22.034], [5.732, 8.283, 23.796], [9.574, 4.798, 20.004], [7.852, 1.408, 16.333], [10.42, 7.546, 11.62], [2.695, 1.27, 18.566], [7.42, 4.564, 16.496], [7.888, 5.492, 12.557], [0.834, 0.881, 14.121], [9.662, 0.917, 15.882], [1.83, 4.994, 16.281], [4.49, 6.213, 15.023], [5.376, 7.23, 13.621], [8.02, 8.241, 18.333], [5.234, 1.056, 15.632], [9.446, 3.092, 18.085], [6.198, 2.78, 16.101], [10.429, 2.931, 15.328], [4.868, 0.283, 13.748], [7.128, 3.624, 12.067], [5.743, 5.789, 16.479], [1.91, 9.986, 18.245], [3.49, 4.437, 15.092], [3.814, 6.807, 12.277], [2.597, 8.323, 12.19], [5.999, 9.89, 16.318], [9.798, 0.152, 17.71], [1.94, 5.133, 12.369], [9.689, 5.904, 17.774]]}, "structure_after_r2SCAN": {"cell_angstrom": [10.5, 10.5, 29.0], "elements": "O O O Si O Si Si Si Si O O O Si O O Si O O Si O Si O O Si O Si O Si O Si O O O O O Si O O Si O Si O O O O O O Si O O O O O O O Si O Si Si Si Si O Si O O O O O Si O O O O Hf O Hf Hf O O O O O O O O O Hf Hf O O O Hf O Hf O O O O Hf O Hf O O O Hf O Hf Hf O O O O Hf Hf Hf O Hf Hf O Hf O O O Hf Hf Hf O O O Hf O Hf O O O O O O O O Hf O O O O O Mg Mg O Mg O Sc O O Sc Sc O O Sc O Mg O Sc O Mg O Mg Sc O O O", "tags": "101001111001011111000011000010001111110101010010000100011110101101010100221221221222211121211122222122112111212212211112111122121221112121111222111111111111111111111111111", "positions_angstrom": [[3.09, 5.289, 9.98], [8.64, 5.703, 7.434], [2.269, 9.822, 8.979], [5.654, 4.928, 6.624], [6.681, 10.021, 8.733], [5.967, 0.946, 9.01], [1.275, 2.344, 13.961], [3.483, 5.274, 11.586], [1.73, 4.854, 9.161], [6.353, 4.644, 8.07], [8.553, 8.902, 7.315], [2.782, 2.715, 14.141], [1.719, 0.686, 8.415], [5.499, 1.566, 12.499], [9.934, 5.428, 12.009], [10.051, 0.774, 10.401], [4.571, 4.118, 11.939], [10.395, -0.033, 11.752], [2.967, 1.622, 5.845], [2.766, 3.223, 5.534], [8.082, 9.222, 8.813], [2.188, 3.916, 7.903], [7.993, 7.9, 9.734], [0.274, 9.938, 13.22], [8.873, 7.211, 5.286], [7.969, 4.474, 8.28], [9.904, 9.843, 5.274], [2.728, 4.519, 6.488], [0.53, 2.961, 12.629], [0.227, 0.651, 5.815], [0.451, 7.987, 6.656], [4.494, 1.259, 5.352], [9.15, 2.039, 10.858], [9.18, 10.238, 9.5], [8.259, 4.29, 9.843], [2.692, 8.314, 9.296], [0.927, 1.325, 9.704], [6.647, 6.561, 11.664], [8.563, 2.838, 5.892], [3.941, 9.698, 12.229], [8.208, 5.837, 5.863], [6.786, 2.059, 9.829], [2.876, 1.287, 7.44], [5.819, 8.908, 14.372], [8.455, 3.114, 7.506], [5.592, 3.574, 5.758], [5.763, 3.57, 14.243], [9.53, 8.482, 6.102], [0.432, 0.506, 7.431], [6.58, 5.996, 5.815], [1.726, 0.815, 5.153], [1.685, 7.772, 10.46], [4.114, 5.325, 6.749], [0.811, 6.047, 8.442], [7.326, 1.817, 5.477], [7.387, 7.912, 11.263], [4.745, 0.477, 9.957], [5.647, 3.108, 12.704], [4.819, 9.622, 10.875], [1.43, 6.865, 7.19], [7.838, 2.919, 10.645], [1.761, 5.754, 6.039], [0.64, 4.356, 11.815], [0.788, 4.088, 10.212], [8.563, 4.352, 5.207], [6.345, 9.178, 11.338], [5.712, 1.647, 7.591], [4.183, 8.417, 9.951], [5.797, 2.002, 6.02], [10.156, 6.254, 14.809], [2.737, 7.598, 7.82], [9.898, 2.016, 5.511], [8.532, 2.744, 21.8], [10.006, 9.743, 23.185], [2.083, 6.38, 18.079], [10.008, 2.743, 23.185], [2.169, 7.993, 22.082], [7.137, 7.957, 19.892], [0.802, 4.491, 23.552], [3.282, 6.243, 21.797], [4.837, 3.886, 16.717], [6.003, 6.245, 21.603], [8.861, 0.994, 23.613], [3.61, 4.493, 23.611], [8.53, 6.246, 21.801], [1.932, 4.538, 19.863], [5.744, 2.699, 19.597], [0.679, 9.804, 19.366], [0.801, 7.994, 23.555], [8.006, 8.221, 16.157], [6.002, 9.743, 21.604], [5.841, 9.718, 19.46], [4.612, 7.997, 19.877], [0.588, 6.209, 19.453], [0.755, 2.742, 21.597], [6.05, 0.993, 23.56], [3.284, 2.743, 21.796], [8.861, 7.995, 23.614], [4.756, 2.742, 23.187], [4.617, 6.349, 17.796], [7.419, 0.994, 22.089], [3.608, 0.994, 23.61], [7.349, 6.337, 14.187], [4.625, 4.368, 19.464], [7.42, 4.494, 22.087], [4.735, 1.022, 19.173], [5.803, 6.232, 19.503], [0.663, 2.766, 19.468], [0.753, 9.742, 21.598], [7.234, 6.17, 18.004], [0.753, 6.244, 21.598], [8.862, 4.496, 23.612], [8.498, 1.068, 18.363], [7.417, 7.994, 22.09], [2.171, 4.491, 22.082], [1.901, 0.992, 19.952], [3.322, 8.008, 18.36], [3.176, 4.6, 17.958], [7.133, 4.484, 19.951], [4.753, 9.743, 23.188], [10.005, 8.01, 19.174], [7.071, 2.646, 18.086], [1.91, 8.041, 19.969], [8.813, 7.646, 14.491], [2.17, 0.994, 22.081], [10.006, 6.244, 23.184], [7.386, 9.829, 18.109], [6.05, 4.492, 23.557], [2.2, 2.77, 18.035], [4.753, 6.242, 23.187], [6.005, 2.742, 21.603], [10.686, 4.743, 15.948], [8.701, 7.986, 12.269], [0.997, 8.514, 13.013], [3.608, 7.993, 23.609], [4.949, 9.182, 17.621], [0.801, 0.994, 23.552], [7.149, 0.985, 20.01], [9.913, 0.995, 19.778], [9.576, 9.703, 14.31], [8.41, 4.381, 18.276], [3.281, 9.743, 21.798], [8.53, 9.744, 21.801], [6.049, 7.993, 23.562], [9.884, 4.504, 19.779], [8.062, 1.107, 16.167], [10.528, 7.37, 11.568], [3.016, 0.987, 18.306], [7.78, 4.285, 16.253], [7.968, 5.358, 12.514], [1.053, 0.676, 13.991], [9.91, 0.753, 15.749], [2.108, 4.754, 16.068], [4.688, 6.032, 14.9], [5.505, 7.113, 13.53], [8.314, 7.965, 18.162], [5.437, 0.886, 15.543], [9.746, 2.782, 17.869], [6.456, 2.564, 15.968], [10.703, 2.742, 15.172], [4.993, 0.173, 13.707], [7.193, 3.536, 12.026], [6.104, 5.564, 16.205], [2.223, 9.701, 18.0], [3.778, 4.186, 14.944], [3.925, 6.695, 12.204], [2.707, 8.201, 12.146], [6.325, 9.732, 16.167], [10.094, -0.113, 17.515], [2.03, 5.043, 12.324], [10.004, 5.646, 17.588]]}, "run_times": ["melt and quench of 2 cells with the learned potential PET-MAD, 64 runs (171 atoms): 2,186 to 6,576 s each on 4 vCPUs (AMD EPYC, Intel Xeon).", "r²SCAN relaxation, 127 runs (171 atoms): 106 to 808 s each on 16 vCPUs (AMD EPYC, Intel Xeon).", "HSE06 single point, 4 runs (171 atoms): 643 to 748 s each on 16 vCPUs (AMD EPYC)."]}